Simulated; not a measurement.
{"formula": "LaAu3Sc4O12", "space_group": "Im-3", "property": "large polarons", "method": {"name": "r²SCAN, by Fröhlich's model and Feynman's solution of it, from the band masses, the Born charges and the vibrations at Γ", "program": "dft", "known_error": "In our tests on six simple semiconductors and halides, the electrons' coupling lay within 20% of the value that follows from measurements in five (listed by Devreese, arXiv:cond-mat/0004497) and was half of it in CuCl (whose measured phonon we took from memory), and holes, edges of d or f bands and compounds of Pb, Bi or Po weren't tested."}, "notes": ["Spin–orbit coupling is left out. Where an edge is made of the levels of Au, other than s levels, it can change that carrier's mass severalfold, and the other values change with the mass.", "Masses are in electron masses, at the polar phonons' energy from each band edge, and α is the Fröhlich coupling. The model leaves out short-range forces, which can trap a carrier whatever its α.", "Here k is in the reciprocal vectors of the cell that is given.", "The remaining notes are on the crystal's structure and ground state.", "In our tests on compounds of Rh, Ir, Pd, Pt or Au with oxygen or a halogen, the gap in r²SCAN was typically 30 to 50% narrower than HSE06's, which may itself be too wide."], "structure": {"cell": {"a": 7.845}, "sites": [["La", "2a", 0, 0, 0], ["Au", "6b", 0, 0.5, 0.5], ["Sc", "8c", 0.25, 0.25, 0.25], ["O", "24g", 0, 0.1654, 0.3018]], "relaxed_in": "r²SCAN", "starting_structure": "a calculated one from the Alexandria database"}, "values": {"electron_frohlich_coupling": 2.26, "electron_polaron_binding_meV": 140, "electron_polaron_mass_m_e": 2.2, "hole_frohlich_coupling": 2.78, "hole_polaron_binding_meV": 173, "hole_polaron_mass_m_e": 4.0, "mean_longitudinal_polar_phonon_meV": 60}, "ground_state": {"method": "r²SCAN", "program": "dft", "energy_above_hull_meV_per_atom": 0, "magnetic_order": "none"}, "notes_on_the_results": {"notes": ["ε∞ is 5.68 and ε₀ is 18.7, and 1/ε∞ − 1/ε₀, as a mean over directions, is 0.123. The longitudinal polar modes that screen most lie between 26 and 81 meV. One mean stands for them only roughly.", "Electrons, at Γ: the conductivity mass is 1.4, and α uses ⟨√m⟩² = 1.4, over 3 bands. Summed over the polar modes, α is 2.26, and with a mean phonon of 60 meV the length √(ħ/2mω) is 6.8 Å. The polaron is bound by 140 meV, and its mass is 2.2. The bands' mixing, which is left out, would make the polaron heavier. The band is no ellipsoid, and by a rough estimate its warping could change the polaron's mass by a tenth to a fifth.", "Holes, at a point near k = (0.44, 0, 0): the conductivity mass is 1.9, and α uses ⟨√m⟩² = 2.1. Summed over the polar modes, α is 2.78, and with a mean phonon of 60 meV the length √(ħ/2mω) is 5.5 Å. The polaron is bound by 173 meV, and its mass is 4.0. With the band's anisotropy, the coupling adds to the polaron's mass, to first order, as α = 3.47 would in a round band. By direction and band, the masses run from about 0.91 to 13 or more, so one mass stands for them only roughly. So heavy a carrier, with so short a length, may really be a small polaron, which this model doesn't describe. The band is no ellipsoid, and by a rough estimate its warping could change the polaron's mass by a tenth to a fifth.", "Each band within 0.12 eV of an edge is calculated out to 0.4 Å⁻¹ from it, and interpolated smoothly between the calculated directions. The conductivity mass is from the carriers' mean squared speed in those bands, by Boltzmann's weights. Their kT is set to two fifths of the phonons' energy, so that a parabolic band's current would be carried at that energy.", "For the coupling and the range of masses, a band is taken as a parabola in each direction, which understates α and the polaron's mass where it flattens further out. Where it doesn't reach the phonons' energy, the parabola is fitted where it comes nearest to that, and is rough. In the coupling, a split-off band counts by its Boltzmann factor at 300 K, or is left out if it's over 0.04 eV away and flat in some direction. A polaron's mass is the conductivity mass times the factor that Feynman's whole solution gives for the ellipsoid that best fits its band."]}, "run_times": {"this_property": ["r²SCAN DFPT Γ-point phonons, permittivity and Born charges with their ground state (20 atoms, 4×4×4 k-mesh, further k-points of its own for the field's response): 55 s on 16 vCPUs (Intel Xeon).", "r²SCAN single point with band energies, 2 runs (20 atoms, 32 k-points): 10 s (bands at 56 k-points) and 13 s (bands at 99 k-points) on 16 vCPUs.", "r²SCAN single point with band energies (20 atoms, 32 k-points, bands at 1 k-point): 6 s on 4 vCPUs (AMD EPYC).", "r²SCAN single point with band energies (20 atoms, 32 k-points, bands at 169 k-points): 42 s on 4 vCPUs (Intel Xeon).", "Together these used 24 vCPU-minutes."]}}